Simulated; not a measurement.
{"formula": "Au3In2Ga2", "space_group": "C2/m", "property": "optical response and colour of a metal", "method": {"name": "r²SCAN", "program": "dft", "known_error": "In our tests on 21 metals, its reflectance near 633 nm missed the measured one by 4 percentage points in the median, but by 19 to 28 in copper, TiN and AuAl₂, and in an earlier test by 38 in VN."}, "notes": ["The spectrum is that of independent particles, without local fields or spin–orbit coupling. The free electrons' damping isn't calculated, but taken as 0.1 eV. The transitions between bands are smeared by 0.1 eV, and their lifetimes, which would smooth peaks and dips, are left out.", "A reflectance is a flat surface's at normal incidence, and the colour is that of its mirror reflection in daylight. They and ε are means over polarisations. The film is free-standing and has that mean ε, and the sunlight is AM1.5G. The sphere is far smaller than the wavelength, and a value for a range is a mean over photon energy.", "r²SCAN puts the filled d bands of Au too high, so any transitions from them begin too low, in a true metal by some tenths of an eV.", "The lowest plasmon is taken as the first energy at which ε₁ rises through zero with an ε₂ under 2, or under 5 if that zero is sharp. The strongest peak of energy loss can lie far higher. Over 8 eV ε₁ often grazes zero, so the plasmon can be many eV wide, and another zero could have counted. Its energy hasn't been tested against measurement."], "values": {"unscreened_plasma_energy_of_free_electrons_eV": 6.13, "least_unscreened_plasma_energy_over_polarisations_eV": 5.08, "polarisation_of_plasmon_and_onset": "in the direction in which the crystal conducts best", "lowest_plasmon_eV": 10.75, "interband_onset_eV": null, "reflectance_percent": {"450 nm": 73, "550 nm": 71, "633 nm": 72, "650 nm": 71}, "permittivity_at_633_nm": {"ε1": -18, "ε2": 24}, "interband_ε2": {"0.5 eV": 89, "0.75 eV": 66, "1 eV": 58, "1.25 eV": 41, "1.5 eV": 31, "2 eV": 22, "3 eV": 11, "5 eV": 3.5}, "plasmonic_quality_−ε1/ε2_at_633_nm": 0.76, "colour_CIELAB": {"L*": 88, "a*": 0, "b*": -1, "C*": 1}, "sunlight_absorbed_by_an_opaque_piece_percent": 26, "daylight_through_a_10_nm_film_percent": 18, "width_of_hyperbolic_range_eV": 0.0, "absorption_of_a_small_sphere_in_water_um2_per_um3": {"400 to 700 nm": 9.9, "700 to 1350 nm": 3.3}, "mean_interband_ε2_from_800_to_2500_nm": 54}, "structure": {"cell": {"a": 12.883, "b": 3.821, "c": 6.776, "beta": 119.07}, "sites": [["Au", "2a", 0, 0, 0], ["Au", "4i", 0.123, 0, 0.6866], ["In", "4i", 0.4218, 0, 0.6567], ["Ga", "4i", 0.2221, 0, 0.1346]], "relaxed_in": "r²SCAN", "starting_structure": "a calculated one from the Alexandria database"}, "ground_state": {"method": "r²SCAN", "program": "dft", "energy_above_hull_meV_per_atom": 90, "magnetic_order": "none"}, "notes_on_the_results": {"notes": ["The free electrons' plasma energy is 6.13 eV (7.0 along b, 6.1 at 17° from c and 5.1 at 13° from a). The plasmon is given for light polarised in the direction in which the crystal conducts best. With the transitions between bands, the lowest plasmon lies at 10.75 eV, where that polarisation's ε₁ rises through zero and ε₂, with the free electrons' part, is 1.4.", "For light polarised in the direction in which the crystal conducts best, the ε₂ of the transitions between bands is already over 1 at 0.3 eV, the lowest energy that is looked at, so no onset is given. A clear window, in which it stays under 1 just above the plasmon, is looked for only where the plasmon lies under 5 eV.", "At 633 nm, by axis, ε is −28 + 21i along b, −27 + 28i at 19° from c and 0.49 + 23i at 11° from a. Depending on the polarisation, the reflectance runs from 55 to 81%, a contrast of 26 points.", "The absorption of a small sphere of it in water has no strong, clear peak between 0.5 and 5 eV, but rises to 148 μm² per μm³ by 5 eV. The sphere's plasmon needs ε₁ near −3.5 and a small ε₂.", "From 1.68 eV to 2.30 eV, ε₁ is negative for one polarisation and positive for another. But to count as hyperbolic it has to be larger in size than ε₂ in both, and no such range is 0.05 eV wide. Within that stretch it comes nearest at 2.16 eV, where ε is −23 + 16i along b and 2.4 + 23i at 9° from a."]}, "run_times": {"this_property": ["r²SCAN single point with independent-particle optics (7 atoms, 480 k-points, 240-point k-mesh for the optics, 99 bands, k·p interpolation between the k-points): 47 s on 4 vCPUs (AMD EPYC)."]}}